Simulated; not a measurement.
{"formula": "Ti2MnSi3", "space_group": "P6_3/mmc", "property": "plasma frequency and Fermi velocity", "method": {"name": "r²SCAN", "program": "The DFT code and BoltzTraP2 26.3.1", "known_error": "In our tests on 28 metals, its plasma frequencies missed the measured ones by 13% in the median and were mostly too high, most of all in the magnets Fe and FeSn, at 1.7 and 2.6 times the measured."}, "notes": ["BoltzTraP2 interpolated the bands from 2016 irreducible k-points. The sums over the Fermi surface are at 300 K, without spin–orbit coupling. The plasma frequency is Drude's, unscreened. All electrons are taken to have one mean free path λ, which isn't calculated. Correlations that make electrons heavier are left out.", "These are the figures of the magnetic order that is given, and can change much with that order.", "The remaining notes are on the crystal's structure and ground state.", "r²SCAN can give a metal moments that are too large, or that the real one lacks, and can choose the wrong order."], "caution": "The crystal's structure or ground state is in some doubt; see the notes after the results.", "structure": {"cell": {"a": 4.887, "c": 7.577}, "sites": [["Ti", "4f", "1/3", "2/3", 0.0622], ["Mn", "2a", 0, 0, 0], ["Si", "6h", 0.8313, 0.6626, 0.25]], "relaxed_in": "r²SCAN", "starting_structure": "a calculated one from the Open Quantum Materials Database"}, "values": {"plasma_frequency_eV": 2.0, "rms_fermi_velocity_1e5_m_per_s": 1.85, "resistivity_times_mean_free_path_1e-16_ohm_m2": 24.2, "lowest_plasma_frequency_eV": 1.83, "highest_plasma_frequency_eV": 2.32, "resistivity_times_mean_free_path_along_best_axis_1e-16_ohm_m2": 19.0, "resistivity_times_mean_free_path_along_worst_axis_1e-16_ohm_m2": 28.0}, "ground_state": {"method": "r²SCAN", "program": "dft", "energy_above_hull_meV_per_atom": 88, "magnetic_order": "antiferromagnetic"}, "notes_on_the_results": {"notes": ["The plasma frequency is 1.83 eV in the ab plane and 2.32 along c, with a root mean square of 2.00. On their own k-mesh, these sums have 0.59 states per eV and atom at the Fermi level.", "The resistivity times λ is 28.0 × 10⁻¹⁶ Ω m² in the ab plane and 19.0 along c, with a harmonic mean of 24.2.", "The remaining notes are on the crystal's structure and ground state.", "A non-collinear magnetic order, of which none was calculated, is likely to be lower."]}, "run_times": {"this_property": ["r²SCAN single point with band energies, 13 runs (24 atoms, 350 k-points, spin-polarised): from 34 s (bands at 52 k-points) to 2.8 min (bands at 128 k-points) on 16 vCPUs, summing to 18 min.", "BoltzTraP2, band interpolation and Boltzmann transport, 5 runs (24 atoms, 22 bands): from 5 s (52 irreducible k-points) to 43 s (2,016 irreducible k-points) on 4 vCPUs (AMD EPYC), summing to 76 s.", "Together these used 4.8 vCPU-hours."]}}